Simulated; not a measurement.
{"material": "amorphous Al₅₂Hf₃₈Si₁₀ oxynitride with 50% N", "nominal_atomic_percent": {"Al": 21.74, "Hf": 15.89, "N": 29.1, "O": 29.1, "Si": 4.18}, "how_its_cells_were_made": "The learned potential PET-MAD-S 1.6 cooled 6 melts of about 100 atoms (starting temperature 4300 to 4400 K) at 94 to 98 K/ps, with its pressure corrected to DFT's, to 45% of their starting temperature, and then to 300 K in a few ps. VASP, in r²SCAN+rVV10 without spin, then relaxed each glass's atoms and volume at 0 K. Springs kept the hot anions from pairing. So fast a quench leaves more disorder than a real glass has, and the composition may really crystallise or unmix.", "cell": "Number 1 of 6. One cell's values scatter about the glass's.", "atoms_in_the_cell": {"Al": 21, "Hf": 16, "N": 29, "O": 28, "Si": 4}, "structure": {"method": "A learned potential's quench, last relaxed in r²SCAN+rVV10 by our DFT code.", "cubic_cell_side_angstrom": 10.533, "positions_angstrom": {"Al": [[8.42, 0.65, 6.94], [1.6, 9.58, 3.27], [2.5, 0.77, 5.38], [6.34, 8.76, 10.29], [8.06, 8.49, 7.59], [9.87, 2.61, 2.01], [4.05, 4.77, 9.18], [7.04, 2.99, 1.49], [6.39, 5.67, 0.1], [2.87, 8.51, 6.11], [5.49, 0.59, 1.71], [1.47, 3.96, 0.03], [10.36, 1.37, 4.74], [9.32, 5.95, 9.45], [4.22, 4.56, 1.87], [9.65, 8.91, 4.96], [4.12, 0.25, 10.1], [4.64, 9.6, 4.11], [1.44, 6.6, 4.28], [7.18, 3.41, 8.66], [7.25, 0.6, 4.1]], "Hf": [[5.37, 0.22, 7.1], [10.29, 4.42, 4.97], [9.14, 9.63, 2.05], [4.07, 7.85, 1.56], [10.2, 3.38, 7.98], [2.94, 8.25, 9.06], [5.68, 6.56, 7.63], [2.58, 1.98, 2.39], [2.41, 5.54, 6.86], [0.82, 0.86, 0.04], [8.82, 5.87, 2.11], [1.03, 6.68, 1.28], [2.61, 1.71, 7.99], [8.09, 0.65, 9.97], [0.45, 9.76, 7.88], [4.82, 3.33, 6.17]], "N": [[2.9, 9.68, 4.67], [7.16, 10.27, 7.96], [2.3, 10.46, 9.34], [0.4, 5.26, 7.23], [1.06, 2.75, 1.36], [3.78, 6.47, 8.3], [10.44, 7.18, 5.3], [0.2, 5.37, 10.52], [9.97, 10.5, 9.41], [3.13, 6.88, 5.34], [1.54, 7.94, 7.39], [6.7, 1.57, 2.63], [7.92, 9.27, 3.79], [3.23, 4.54, 0.27], [4.72, 9.6, 2.34], [2.43, 7.67, 0.32], [4.11, 6.16, 2.8], [9.36, 1.01, 1.23], [3.42, 3.86, 7.58], [3.92, 1.57, 6.11], [5.52, 5.39, 5.46], [9.43, 7.37, 8.25], [5.94, 4.94, 8.96], [10.46, 10.1, 3.84], [7.52, 6.43, 3.63], [9.35, 9.59, 6.63], [7.28, 7.36, 6.06], [1.14, 2.66, 9.2], [1.35, 0.65, 6.76]], "O": [[1.65, 1.63, 4.14], [5.77, 7.23, 0.65], [8.47, 1.21, 5.25], [3.87, 3.31, 3.06], [7.22, 2.56, 10.27], [6.29, 2.7, 7.22], [9.86, 7.72, 1.67], [1.73, 4.89, 4.95], [4.23, 9.06, 7.15], [5.97, 4.44, 1.34], [1.78, 7.81, 2.99], [4.54, 9.02, 10.02], [9.95, 2.82, 3.74], [8.64, 2.0, 8.14], [4.5, 1.17, 8.66], [6.7, 7.83, 8.75], [7.94, 9.24, 0.45], [8.58, 3.86, 1.84], [6.06, 0.14, 0.07], [5.37, 7.94, 4.38], [5.85, 10.52, 5.06], [10.48, 2.75, 6.11], [8.63, 4.48, 8.66], [4.0, 1.35, 0.98], [8.08, 6.1, 0.24], [0.14, 5.58, 3.04], [8.34, 4.65, 5.59], [1.75, 0.02, 1.78]], "Si": [[7.26, 5.76, 5.21], [7.08, 7.94, 4.37], [0.01, 6.96, 7.03], [4.49, 6.43, 4.42]]}}, "density": {"method": "The volume that VASP's r²SCAN+rVV10 gave after the learned potential's quench.", "known_error": "It was 4% from the measured density (root mean square) in 45 oxide glasses and dense films.", "g_per_cm3": 6.24}, "thermal_conductivity": {"method": "Calculated by the harmonic theory of Allen and Feldman, in r²SCAN+rVV10 without spin, by our plane-wave PAW DFT code. That relaxed the cell's atoms again at its volume, to 0.003 eV/Å, and found its force constants by perturbation theory, at 500 eV and Γ. They were interpolated to 4×4×4 wavevectors, with the long-ranged forces of the Born charges. A mode's diffusivity sums its couplings to the others by the heat flux, and we gave that sum's delta function a Gaussian's standard deviation of 1.4 meV, which is four spacings of the lower half of the modes. The modes have Bose–Einstein statistics, and the structure is frozen at every temperature. Anharmonicity, the long free paths of sound waves, any electrons' heat and a film's interfaces are left out.", "known_error": "It usually reads low, and it failed its check on films. For about 55 bulk oxide glasses at room temperature, it gave a median 0.8 of the measured value, and 0.65 to 1.1 for eight in ten. About a quarter of those were measured as diffusivities, which we multiplied by our own heat capacities. For 19 oxide and nitride films the median was 0.8 too, but that range was 0.5 to 1.6, and it predicted the changes between one laboratory's films no better than assuming none. In–Zn and In–Ga–Zn oxides read 0.45 to 0.75, and no oxide of Hf or Zr could be checked. Other temperatures are nearly unchecked, and the cold values can be much lower still, as Si₃N₄'s was at 100 K.", "at_300_k_w_per_m_k": 0.822, "along_x_y_and_z_at_300_k_w_per_m_k": [0.941, 0.743, 0.781], "by_temperature_w_per_m_k": {"100 K": 0.335, "150 K": 0.504, "200 K": 0.64, "250 K": 0.744, "300 K": 0.822, "400 K": 0.924, "500 K": 0.983, "600 K": 1.02}}, "dielectric_response": {"method": "Perturbation theory in r²SCAN+rVV10 by our DFT code, on a shifted 2×2×2 mesh, with the ions' part from the harmonic modes at Γ. One soft mode can dominate that part in a cell.", "known_error": "These weren't themselves checked against measurements. In 356 oxide cells both constants were a median 2% above those of a method in VASP, whose static constant erred by about 25% against measured oxides. That one was 1.6 to 1.8 times too high for five of nine films with much La or Zr, and only 0.4 to 0.6 of the four highest measured constants, those of Nb₂O₅, SrTa₂O₆, LaLuO₃ and a bismuth borate.", "electronic_dielectric_constant": 4.56, "static_dielectric_constant": 14.4, "mean_born_charges_e": {"Al": 2.84, "Hf": 4.47, "N": -2.75, "O": -2.3, "Si": 3.23}}, "run_times": ["r²SCAN+rVV10 relaxation, perturbation theory with a field and Allen–Feldman sums in our DFT code (98 atoms): 500 s on 16 vCPUs (AMD EPYC)."]}